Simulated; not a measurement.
{"formula": "K2NaAlBi2", "space_group": "Ibam", "property": "refractive index and optical absorption", "method": {"name": "r²SCAN with spin–orbit coupling, by independent particles, with the shift that would give HSE06's gap without the coupling, and without excitons, local fields or phonons", "program": "dft", "known_error": "In our tests it missed 15 measured gaps of compounds of Tl, Pb or Bi by 0.4 eV on average, mostly too low, and eight refractive indices were 4% too high."}, "notes": ["Each transition is smeared by 0.1 eV, which limits how well an onset is placed.", "The remaining notes are on the crystal's structure and ground state.", "The ground state's two gaps alone don't show whether spin–orbit coupling has inverted the bands.", "Without spin–orbit coupling, the gap in r²SCAN+rVV10 of a compound of Pb, Bi or Po can be far wider than the real one, as it is in PbTe and Bi₂Te₃.", "With spin–orbit coupling a gap in r²SCAN+rVV10 is usually too narrow, unless the bands are inverted, so it needn't be nearer the real one than the gap without."], "structure": {"cell": {"a": 7.134, "b": 16.021, "c": 7.059}, "sites": [["K", "8j", 0.2341, 0.1699, 0], ["Na", "4a", 0, 0, 0.25], ["Al", "4b", 0.5, 0, 0.25], ["Bi", "8j", 0.2089, 0.3978, 0]], "relaxed_in": "r²SCAN+rVV10", "starting_structure": "a calculated one from the Open Quantum Materials Database"}, "values": {"refractive_index_at_long_wavelengths": 3.15, "electronic_permittivity": 9.9, "refractive_index_at_589_nm": 3.4, "refractive_index_at_589_nm_by_polarisation": {"along a": 3.14, "along b": 3.26, "along c": 3.77}, "birefringence_at_long_wavelengths": 0.307, "birefringence_at_589_nm": 0.626, "abbe_number": null, "onset_of_direct_absorption_at_1_per_μm_eV": 0.85, "onset_above_band_gap_eV": 0.25, "onset_of_direct_absorption_at_10_per_μm_eV": 1.58, "direct_absorption_at_589_nm_per_μm": 26, "efficiency_of_an_ideal_solar_cell_0.5_μm_thick_by_direct_absorption_percent": 16.4}, "ground_state": {"method": "r²SCAN+rVV10", "program": "dft", "energy_above_hull_meV_per_atom": 0, "magnetic_order": "none"}, "notes_on_the_results": {"notes": ["Every transition is moved up by 0.04 eV, which without the coupling would make the least direct gap 1.10 eV, as in HSE06. The coupling narrows r²SCAN's least direct gap by 0.51 eV, to 0.55 eV, which the shift makes 0.60 eV. It narrows r²SCAN's band gap by 0.51 eV, and the same change turns the 1.10 eV in HSE06 into 0.60 eV.", "The polarisations' onsets lie close together: their spread, from where one reaches 1 per μm to where all do, is 0.03 eV.", "Up to 8 eV, the mean ε₂, smoothed by 0.1 eV, has a peak of 13 at 3.3 eV.", "Light of 589 nm lies above the direct gap, so the index there is the real part of a complex one, which we haven't tested and which can change fast with the wavelength. The mean index doesn't rise from 656 nm to 486, where it is 3.53 and 3.28, so it has no Abbe number.", "Sunlight (AM1.5G) offers 62.4 mA/cm² above the band gap of 0.60 eV, of which a film 500 nm thick on a mirror, with no reflection at its front, absorbs 54.9. With only the radiative loss of a perfect absorber with that gap, a film's efficiency would be 16.4%.", "Without the coupling, by the same functional and shift, absorption would reach 1 per μm at 1.28 eV, which is 0.18 eV above its band gap of 1.10 eV; the spread between polarisations would be 0.09 eV; at 589 nm the absorption would be 20 per μm and the index 3.62; a film's efficiency would be 28.5%."]}, "run_times": {"this_property": ["r²SCAN single point, 2 runs (12 atoms): 22 s (32 k-points) and 42 s (120 k-points) on 4 vCPUs (Intel Xeon).", "r²SCAN single point with band energies, 2 runs (12 atoms, 32 k-points): 28 s (bands at 4 k-points) and 37 s (bands at 30 k-points) on 4 vCPUs (Intel Xeon).", "HSE06 single point with band energies (12 atoms, 48 k-points, bands at 4 k-points): 55 s on 16 vCPUs (Intel Xeon).", "r²SCAN+SOC single point with band energies (12 atoms, 32 k-points, with a search for the band edges over many further k-points): 21 s on 16 vCPUs (Intel Xeon).", "r²SCAN+SOC ground state and band symmetries (12 atoms, 4×4×4 k-mesh): 2.6 min on 16 vCPUs (Intel Xeon).", "r²SCAN+SOC single point with independent-particle optics (12 atoms, 147 k-points, 1,176-point k-mesh for the optics, 260 bands): 15 min on 16 vCPUs (Intel Xeon).", "r²SCAN single point with independent-particle optics (12 atoms, 147 k-points, 1,176-point k-mesh for the optics, 130 bands): 51 s on 16 vCPUs (Intel Xeon).", "r²SCAN single point with independent-particle optics (12 atoms, 48 k-points, 130 bands, k·p interpolation between the k-points): 2.1 min on 4 vCPUs (Intel Xeon).", "Together these used 5.5 vCPU-hours."]}}